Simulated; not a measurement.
{"formula": "C5H6N3Br", "space_group": "P-1", "property": "orbital make-up of the electronic states", "method": {"name": "r²SCAN+rVV10, with Löwdin's projections of the states", "program": "our DFT code", "known_error": "In our tests on 61 crystals, our DFT code and VASP agreed within 0.05 eV on a centre and 1 point on a share nine times in ten, but another choice of orbitals often changes a share by 10 to 60% of itself, and typically moves a centre by 0.1 eV, or by 0.3 for an early metal's d and 0.7 for a metal's p."}, "notes": ["Our DFT code projects the states on free atoms' orbitals, made orthogonal by Löwdin's method, and our own script averages over energy, so counts and shares are approximate.", "A shell's centre is the mean energy of the middle 80% of its filled states, over all its element's atoms, and its marks are the means around their 10% and 90% points. Its count includes its share of the bonds, so a formally empty shell has one too.", "What a shell has below the lowest energy that is counted, as in the 2s bands of N, O and F, is left out, so its count can be short.", "Energies are from the valence-band top, and states are counted down to −12 eV. A shell may have gaps between its marks, so its centre is a mean and needn't be a level. Weight in a distant band can pull a mark far out, and the centre too.", "The shares of the highest filled and the lowest empty state are means over any states that are degenerate with them. Those within 0.3 eV can differ, since a flatter band nearby can outweigh that state.", "The rest of the states lies in shells that aren't named, such as most elements' outer s, or in no orbital, as between the atoms.", "These states are calculated without spin–orbit coupling, which would split Br 4p.", "The remaining notes are on the crystal's structure and ground state.", "In a crystal of molecules, the gap in r²SCAN+rVV10 was typically 35 to 45% narrower than by G₀W₀ in our tests."], "values": {"filled_shells": {"C 2p": {"electrons_per_atom": 2.5, "centre_eV": -5.62, "lower_mark_eV": -9.2, "upper_mark_eV": -2.2}, "H 1s": {"electrons_per_atom": 0.6, "centre_eV": -5.91, "lower_mark_eV": -9.7, "upper_mark_eV": -3.0}, "N 2p": {"electrons_per_atom": 3.5, "centre_eV": -4.23, "lower_mark_eV": -9.3, "upper_mark_eV": -0.4}, "Br 4p": {"electrons_per_atom": 5.0, "centre_eV": -2.95, "lower_mark_eV": -6.1, "upper_mark_eV": -1.4}}, "shares_within_0.3_eV_of_the_valence_band_top_percent": {"N 2p": 57, "C 2p": 24, "Br 4p": 12, "H 1s": 5, "the rest": 1}, "shares_within_0.3_eV_of_the_conduction_band_bottom_percent": {"C 2p": 57, "N 2p": 36, "the rest": 6}, "shares_of_the_highest_filled_state_percent": {"N 2p": 57, "C 2p": 23, "Br 4p": 14, "H 1s": 5, "the rest": 2}, "shares_of_the_lowest_empty_state_percent": {"C 2p": 55, "N 2p": 37, "the rest": 8}}, "structure": {"cell": {"a": 3.845, "b": 9.418, "c": 9.921, "alpha": 65.48, "beta": 83.9, "gamma": 94.62}, "sites": [["C", "2i", 0.0247, 0.0115, 0.2305], ["C", "2i", 0.1277, 0.1481, 0.0993], ["C", "2i", 0.1532, 0.7132, 0.7908], ["C", "2i", 0.1762, 0.9777, 0.6505], ["C", "2i", 0.4353, 0.56, 0.6758], ["H", "2i", 0.1664, 0.4771, 0.9009], ["H", "2i", 0.2848, 0.1466, 0.0023], ["H", "2i", 0.2729, 0.0806, 0.5458], ["H", "2i", 0.3123, 0.3626, 0.3649], ["H", "2i", 0.2873, 0.5898, 0.5815], ["H", "2i", 0.5165, 0.5618, 0.287], ["N", "2i", 0.0381, 0.2857, 0.0867], ["N", "2i", 0.2403, 0.5746, 0.801], ["N", "2i", 0.2629, 0.8409, 0.6596], ["Br", "2i", 0.1516, 0.8152, 0.2484]], "relaxed_in": "r²SCAN+rVV10", "starting_structure": "a measured one from the Crystallography Open Database"}, "ground_state": {"method": "r²SCAN+rVV10", "program": "our DFT code", "energy_above_hull_meV_per_atom": 280, "magnetic_order": "none"}, "notes_on_the_results": {"notes": ["The remaining notes are on the crystal's structure and ground state.", "Its volume ends 6% smaller than in the measured structure from which it began. The calculation leaves out thermal and zero-point expansion."]}, "run_times": {"this_property": ["Our DFT code, r²SCAN+rVV10 single point with density of states (30 atoms, 63 k-points, 735-point k-mesh for the density of states): 2.1 min on 16 vCPUs (Intel Xeon)."]}}